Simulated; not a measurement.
{"formula": "Sc2Te3", "space_group": "Fddd", "property": "barrier to an ion's migration", "of": {"ion": "Sc", "charge": 3, "mechanism": "vacancy", "path": "the easiest"}, "method": {"name": "r²SCAN+rVV10 in a supercell, on paths from nudged elastic bands in the learned potential PET-MAD", "program": "The DFT code, with UPET 0.3.1 and ASE 3.30 for the paths"}, "notes": ["The barrier is the least energy, above the lowest form of one isolated vacancy, at which the hops that were found join into an endless path. The energy to make the vacancy, its binding to other defects, and zero-point motion are left out.", "The potential's own figures and the size corrections come from structures that the learned potential PET-MAD relaxed and DFT didn't. The potential was trained on r²SCAN, and has no notion of charge.", "Each energy has its own size correction, for the strain between the defect and its periodic copies, which the potential finds in a cell of 240 atoms. By a sum over point charges, the charge's interaction with its copies makes the barrier too high by about 0.8 eV divided by the static permittivity, which wasn't calculated.", "An element's sites are numbered in the order in which the structure lists them.", "The search follows a limited number of forms and hops, and can miss a lower path.", "Fixed settings of the search for hops, unless a run says otherwise: BFGS relaxes the defect's forms to 0.015 eV/Å or for 150 steps, whichever comes first. Each hop is first relaxed halfway along, in up to 5 of the roomiest ways past the atoms in between. Only hops that may bear on a barrier, and a few more, get a band, by one of those ways. Another way gets one only if its middle lies below that band's top, so a lower way can be missed. A band starts with 5 to 9 images between its ends, and has springs of 1 eV/Å² and the improved tangent. FIRE moves it to 0.3 eV/Å or for 25 steps, and then, with its top image climbing and looser limits for the others, to 0.04 eV/Å or for 80 steps. A band that passes a resting place is split there. A top image that hasn't settled is then moved on its own, by BFGS. A hop is given up if its ends relax to other places, if over 0.12 eV/Å is left on its top image, or if an atom jumps over 2.2 Å between images. In a larger cell BFGS relaxes each form and saddle to 0.01 eV/Å or for 110 steps, with a saddle kept from moving along its band. Any band still running 120 minutes into the search is stopped, and so is any relaxation at 180 minutes.", "Fixed settings of DFT's correction of a hop: it takes up to 10 quasi-Newton steps, which start from the potential's force constants and move no atom over 0.2 Å. They end once the next is predicted to change the energy by under 0.02 eV, or 0.06 after the last that is allowed, and that change is added. A saddle whose first forces reach 0.15 eV/Å (rms) is also tested by a step off it, if any step is left.", "The values leave out spin–orbit coupling.", "The remaining notes are on the crystal's structure and ground state.", "With spin–orbit coupling a gap in r²SCAN+rVV10 is usually too narrow, so it needn't be nearer the real one than the gap without."], "caution": "The crystal's structure or ground state is in some doubt; see the notes after the results.", "values": {"barrier_eV": 1.26, "path_crosses_the_crystal": "along a", "hops_calculated_in_DFT": [{"between": "Sc2 and Sc2", "length_Å": 4.13, "direction": "along a", "saddle_above_the_lowest_form_eV": 1.26}], "neighbours_of_the_moving_ion": {"at_the_limiting_saddle": "4 Te at 2.71 to 3.12 Å", "nearest_other_atom_there": "Te at 3.81 Å", "nearest_Te_there_had_they_not_moved": "2.17 to 3.30 Å", "nearest_Te_when_it_is_on_its_lattice_site": "6 at 2.91 Å"}, "size_correction_in_the_barrier_eV": 0.03, "by_the_learned_potential_alone": {"barrier_eV": 1.25, "energies_along_the_limiting_hop_without_size_correction_eV": [0.0, 0.19, 0.83, 1.22, 1.13, 1.06, 1.12, 1.22, 0.82, 0.21, 0.01], "limiting_hop_bows_by_Å": 1.2}}, "structure": {"origin_choice": 2, "cell": {"a": 8.255, "b": 11.661, "c": 24.681}, "sites": [["Sc", "16g", 0.125, 0.125, 0.0428], ["Sc", "16g", 0.125, 0.125, 0.3746], ["Te", "16e", 0.378, 0.125, 0.125], ["Te", "32h", 0.1247, 0.3749, 0.5419]], "relaxed_in": "r²SCAN+rVV10", "starting_structure": "a measured one from the Crystallography Open Database"}, "ground_state": {"method": "r²SCAN+rVV10", "program": "dft", "energy_above_hull_meV_per_atom": 0, "magnetic_order": "none"}, "notes_on_the_results": {"notes": ["The supercell has 60 atoms and repeats every 11.7 Å, with the crystal's lattice held. The vacancy is made by removing Sc³⁺, against a uniform background charge, so no polaron goes with it. The crystal's gap is too narrow to tell whether the vacancy keeps that charge, or passes some of it to the bands.", "As the potential relaxes it, without DFT, the vacancy is lowest at Sc2. It is 0.35 eV higher at Sc1.", "In the potential, and before any correction for the cell's size, the limiting hop has a resting place on the way, 0.16 eV below the saddle.", "On the potential's vacancy and saddle, r²SCAN+rVV10 found forces of 0.08 eV/Å (rms). Relaxing them in r²SCAN+rVV10 moved atoms by up to 0.06 Å. That took 1 step for the vacancy and 1 step for the saddle.", "Of 8 candidate hops, the potential has a finished band for each. With no correction for the cell's size, it has the limiting hop's top at 1.22 eV. The lowest hops that this calculation left to the potential are one from Sc1 to Sc1, of 4.06 Å along c, with its top at 1.42 eV; one from Sc2 to Sc1, of 4.11 Å, at 1.48 eV; one from Sc2 to Sc1, of 4.10 Å, at 1.66 eV.", "By the potential alone, on structures that it relaxed and with its size corrections, joining hops into one network in the ab plane takes 0.28 eV more than its own easiest path.", "Joining hops into one network in all three directions takes 1.79 eV, by a calculation that rests partly on structures which only the potential relaxed.", "In the supercell the potential has 1.22 eV for the saddle that limits its own easiest path, and on the same structures, with no atom moved, a second potential, PET-OMat, has 1.18 eV.", "The remaining notes are on the crystal's structure and ground state.", "In r²SCAN+rVV10, a gap as narrow as this crystal's is often half the real one, or less."]}, "run_times": {"this_property": ["The learned potential PET-MAD, relaxations and nudged elastic bands for a vacancy's hops, then single points of the smaller cell in PET-OMat (59 atoms, at least 8 paths, minima and saddles relaxed again with 239 atoms): 27 min on 16 vCPUs (AMD EPYC).", "The learned potential PET-MAD, finite-difference Hessian to precondition DFT's steps, 2 runs (59 atoms): 56 to 59 s each on 4 vCPUs (AMD EPYC).", "r²SCAN+rVV10 single point, 4 runs (59 atoms, 3 k-points, charged cell): 14 to 17 s each on 16 vCPUs (AMD EPYC), summing to 64 s.", "Together these used 7.6 vCPU-hours."]}}